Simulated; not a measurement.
{"formula": "La3Ni4Ge2Si2", "space_group": "Immm", "property": "relaxed structure and formation energy", "method": {"name": "r²SCAN", "program": "dft", "known_error": "On alloys and other crystals with few anions or none in our tests, it missed measured formation enthalpies by 0.05 eV per atom and volumes by 1.5% on average. Its competing phases and elements may have used any of our builds. Put on one zero, their energies agreed within 0.13 meV per atom in nine of ten, but about one magnetic run in fifty ended in another state."}, "notes": ["A learned potential took the relaxation's first steps, and DFT finished it. No distortion of lower symmetry was looked for, except any that an order of spins or orbitals brings, so the crystal may be unstable against one.", "The hull is built from a list of measured and predicted phases of these elements, in the same method. Most of those were relaxed by a learned potential and then loosely by DFT, which in a few left the potential's cell as it was.", "In our tests the cohesive energies of 22 transition metals missed by 0.4 eV per atom on average, and a compound carries its elements' errors in proportion.", "The states at the Fermi level are averaged over about 0.1 eV.", "A label such as La1 counts that element's sites, in the structure's order.", "Our list of phases has no other structure of this formula, so none was compared."], "values": {"formation_energy_eV_per_atom": -0.77, "energy_above_hull_meV_per_atom": 16, "cohesive_energy_eV_per_atom": 5.09, "band_gap_eV": 0.0, "states_at_fermi_level_per_eV_per_atom": 0.74, "unenhanced_sommerfeld_coefficient_mJ_per_K2_per_mol_of_atoms": 1.75, "density_g_per_cm3": 6.83, "volume_Å3_per_atom": 18.84, "magnetic_order": "none", "dimensions_of_bonding": 3, "is_polar": false, "nearest_neighbours_Å": {"Ni–Si": 2.34, "Ni–Ge": 2.39, "La–Ni": 3.1, "La–Ge": 3.12}, "neighbours": {"La1": "8 Ge at 3.22 Å and 4 Ni at 3.25 Å", "La2": "8 Ni (2 at 3.10, 4 at 3.15 and 2 at 3.18 Å), 2 Ge at 3.12 Å and 4 Si at 3.20 Å [1 more Si at 3.47 Å]", "Ni1": "4 Si (2 at 2.36 and 2 at 2.38 Å), 4 Ni at 2.95 Å and 4 La (2 at 3.10 and 2 at 3.18 Å)", "Ni2": "1 Si at 2.34 Å, 2 Ge at 2.39 Å and 6 La (4 at 3.15 and 2 at 3.25 Å)", "Ge": "2 Ni at 2.39 Å, 1 Ge at 2.59 Å and 6 La (2 at 3.12 and 4 at 3.22 Å)", "Si": "5 Ni (1 at 2.34, 2 at 2.36 and 2 at 2.38 Å) and 4 La at 3.20 Å [1 more La at 3.47 Å]"}, "shortest_distances_of_other_pairs_Å": {"Si–Si": 3.71}, "lowest_mixture_of_other_formulas": [{"formula": "LaNi5Si3", "space_group": "Cmcm", "share_of_atoms": 0.545, "formation_energy_eV_per_atom": -0.698, "structure_is_from": "Alexandria"}, {"formula": "La4Ge3", "space_group": "I-43d", "share_of_atoms": 0.255, "formation_energy_eV_per_atom": -0.974, "structure_is_by_analogy": true}, {"formula": "LaNiGe", "space_group": "I4_1md", "share_of_atoms": 0.145, "formation_energy_eV_per_atom": -0.765, "structure_is_by_analogy": true}, {"formula": "La3Ni2Ge4", "space_group": "C2/m", "share_of_atoms": 0.054, "formation_energy_eV_per_atom": -0.847, "structure_is_from": "Alexandria"}], "energy_above_that_mixture_meV_per_atom": 16}, "structure": {"cell": {"a": 4.197, "b": 4.147, "c": 23.818}, "sites": [["La", "2a", 0, 0, 0], ["La", "4j", 0.5, 0, 0.3486], ["Ni", "4i", 0, 0, 0.2483], ["Ni", "4j", 0.5, 0, 0.1045], ["Ge", "4i", 0, 0, 0.4457], ["Si", "4j", 0.5, 0, 0.2029]], "relaxed_in": "r²SCAN", "before_relaxation": {"source": "a calculated one from the Open Quantum Materials Database", "space_group": "Immm", "cell": {"a": 4.152, "b": 4.185, "c": 23.963}, "sites": [["La", "2a", 0, 0, 0], ["La", "4j", 0.5, 0, 0.3484], ["Ni", "4i", 0, 0, 0.2488], ["Ni", "4j", 0.5, 0, 0.1033], ["Ge", "4i", 0, 0, 0.4463], ["Si", "4j", 0.5, 0, 0.202]]}}, "notes_on_the_results": {"notes": ["The formation energy is relative to double hcp La, ferromagnetic fcc Ni, diamond Ge and diamond Si.", "The relaxed crystal is itself among the listed phases, one from OQMD.", "No lower state came from starting with parallel or opposed spins."]}, "run_times": {"relaxation_and_ground_state": ["The learned potential PET-OMat, first guess at the structure, which DFT may not use (11 atoms): 7 s on 4 vCPUs (Intel Xeon).", "r²SCAN single point, 9 runs (11 atoms): from 14 s (144 k-points, light settings) to 32 s (144 k-points, spin-polarised, light settings) on 4 vCPUs (AMD EPYC), summing to 3.2 min.", "r²SCAN single point, 3 runs: from 11 s (11 atoms, 480 k-points) to 18 s (22 atoms, 100 k-points, spin-polarised, light settings) on 16 vCPUs (AMD EPYC), summing to 45 s.", "r²SCAN relaxation (11 atoms, 200 k-points, 5 steps): 18 s on 16 vCPUs (AMD EPYC).", "r²SCAN single point with band energies (11 atoms, 240 k-points, bands at 186 k-points): 16 s on 16 vCPUs (AMD EPYC).", "Together these used 34 vCPU-minutes."]}}